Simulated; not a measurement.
{"formula": "CaCoCl4", "space_group": "Cmcm", "property": "effective masses", "method": {"name": "r²SCAN+U+rVV10 without spin–orbit coupling or phonons, as the bare bands' conductivity masses, averaged over each edge's carriers at 300 K", "program": "The DFT code and BoltzTraP2 26.3.1"}, "notes": ["A carrier's mass is the harmonic mean over directions.", "The distance to the next band is the least at one k-point, among the states within 0.1 eV of the edge.", "The masses are averaged over magnetic domains.", "The moments are held in their order, which a real crystal may have lost at 300 K. Another order, even of nearly the same energy, can halve or double a heavy mass.", "Values are capped at 50 mₑ. A heavier mass is only rough, and the interpolation's noise can make it far too light.", "These masses can depend strongly on the U, and with the same U two codes differed by a quarter in one of our tests. Real carriers in such a crystal may hop as small polarons, which are left out.", "The remaining notes are on the crystal's structure and ground state.", "In our tests on five chlorides and bromides, the gap in r²SCAN with a U was up to 1.5 eV too narrow.", "r²SCAN+U+rVV10 can choose the wrong magnetic order, or give one to a crystal that really has none."], "caution": "Some of these results are doubtful; see the notes after them.", "values": {"electron_mass_mₑ": "over 50", "electron_masses_by_direction_mₑ": {"along b": 37, "along a": "over 50", "along c": "over 50"}, "electron_density_of_states_mass_mₑ": 15, "effective_density_of_conduction_states_at_300_K_per_cm3": 1.5e+21, "distance_to_the_next_conduction_band_of_its_spin_eV": 0.0, "hole_mass_mₑ": 5.1, "hole_masses_by_direction_mₑ": {"along a": 2.7, "along c": 4.8, "along b": "over 50"}, "hole_density_of_states_mass_mₑ": 7.6, "effective_density_of_valence_states_at_300_K_per_cm3": 5.3e+20, "distance_to_the_next_valence_band_of_its_spin_eV": 0.03}, "structure": {"cell": {"a": 7.455, "b": 9.752, "c": 8.511}, "sites": [["Ca", "4a", 0, 0, 0], ["Co", "4c", 0, 0.3781, 0.25], ["Cl", "8f", 0, 0.2755, 0.0125], ["Cl", "8g", 0.2373, 1.0053, 0.25]], "relaxed_in": "r²SCAN+U+rVV10 (U = 2.3 eV on Co)", "starting_structure": "a calculated one from the Alexandria database"}, "ground_state": {"method": "r²SCAN+U+rVV10", "program": "dft", "energy_above_hull_meV_per_atom": 70, "magnetic_order": "antiferromagnetic"}, "notes_on_the_results": {"notes": ["Electrons: 37.3 mₑ along b, 64 along a and 130 along c, with a harmonic mean of 60. Their density-of-states mass, with all bands and valleys, is 15.0 mₑ. At the edge's own wavevector, the next band of its spin lies 0.05 eV higher. Among the states within 0.1 eV of the edge, that vertical distance falls to zero.", "Holes: 2.73 mₑ along a, 4.85 along c and 76 along b, with a harmonic mean of 5.12. Their density-of-states mass, with all bands and valleys, is 7.64 mₑ. At the edge's own wavevector, the next band of its spin lies 0.33 eV lower. Among the states within 0.1 eV of the edge, that vertical distance falls to about 0.03 eV.", "The magnetic cell is twice as large as the crystal's primitive cell. That folds the bands, so the next band can be the same one, brought from another wavevector."], "on_the_method": {"known_error": "We have no test on magnets or on bands as narrow as its electrons' and holes', whose masses depend strongly on the functional and the U, and whose real carriers often hop as small polarons."}}, "run_times": {"this_property": ["r²SCAN+U+rVV10 single point with band energies, 6 runs (24 atoms, 96 k-points, spin-polarised): from 39 s (bands at 16 k-points) to 4.5 min (bands at 320 k-points) on 16 vCPUs (Intel Xeon), summing to 14 min.", "BoltzTraP2, band interpolation and Boltzmann transport (24 atoms, 22 bands, 594 irreducible k-points): 46 s on 4 vCPUs (Intel Xeon).", "Together these used 3.8 vCPU-hours."]}}